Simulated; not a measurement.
{"film": "amorphous Ga–Zn oxide (Ga:Zn = 1:1)", "defect": "one added H", "method": "Plane-wave PAW DFT in VASP 6.6.1, with the potentials In_d, Ga_d_GW, Zn, O and H, at 450 eV, in a periodic amorphous cell of about 72 metal atoms, made self-consistent at the one k-point (¼, ¼, ¼). Each run begins with a rough one in PBEsol, which in a charged cell gives a BRMIX warning, as it starts from neutral atoms. Every run is a single point at a structure that r²SCAN relaxed in our DFT code, in a cell that a learned potential had quenched. A defect's structure is a minimum from a search about one site. It needn't be the lowest there, nor its charge the stable one. The cell has one defect for about 100 O, and a uniform background cancels any charge. Its O are matched to the perfect film's by the least movement, which also names any vacant site, and a distance from the defect is from the nearest of that site and its H. The O K edge is the absorption of X-rays by one O's 1s electron, in the dipole approximation, as the mean of three polarisations. The cell is made self-consistent, without spin, with a whole 1s electron or half of one taken from that O and from the cell, in the meta-GGA r²SCAN or LAK. With that density held, the empty levels are found at four special k-points. A line's energy is its level, plus the cost in total energy of the whole hole in the same functional, plus one constant for each method, which puts crystalline ZnO's highest peak at 537.6 eV, the median of seven published spectra, which span 1.1 eV. Lines are Gaussians, 1 eV wide at half height, and there are no vibrations or excitations of a second electron. Everything is for 528 to 548 eV. The edge is where the cross-section first reaches 0.25 Mb, the mean energy is weighted by it, and a peak is a maximum that stands out by 3% of the highest. An initial-state shift is the depth of r²SCAN's 1s level with no hole, less the mean in the perfect cell. For that, the levels of the half of the atoms that lie furthest from the defect are aligned with the perfect cell's. The O is the hydroxyl's, or at a vacancy the one within 4 Å whose level the vacancy changes most, up or down. It's compared with the O at the same site of the perfect film. A film's spectrum would be the mean over all its O. The initial-state shifts aren't corrected for the charged defect's periodic images or background. In, Ga and Zn count as bonded to O within 2.65, 2.35 and 2.5 Å, and to H within 2.45, 2.2 and 2.25, and H to O within 1.3.", "film's_making": "The film is modelled by 8 cubic, periodic and stoichiometric cells of 162 atoms, with no surface and no hydrogen of their own. A learned potential cooled each from a melt, at 10 K/ps from 1,900 to 700 K, at no pressure. r²SCAN relaxed the cells to zero pressure, though a cube keeps a shear stress of about 1 GPa, and aged them: it put a vacancy (neutral, and +2) or a proton at each O, or a hydride beside each metal atom, relaxed, undid that and relaxed again, and kept any form that was over 0.04 eV lower with no O–O or metal–metal bond. A wider search can still find lower ones. A sputtered or ALD film isn't made so, and its structure may differ.", "known_errors": "At three sites in r²SCAN with a whole hole, a 3×3×3 mesh in place of the four k-points changed the cross-section by 1% on average, and moved the edge and peaks by at most 0.1 eV, though a faint peak can come or go. No larger cell was tried, and no second code has repeated a spectrum.", "lab_check": "Six measured peaks of crystalline β-Ga₂O₃, In₂O₃ and Mg(OH)₂ were compared with our nearest ones. On the scale that we had fixed beforehand, from the highest peaks of ZnO and MgO, r²SCAN's with a whole hole were 1.0 eV off on average, or 30% of the peaks' spacing, which misses our bar of 15%. That matched different peaks of MgO, so after seeing the spectra we set the scale here on ZnO alone. On it the miss is 0.5 eV (15%) with a whole hole in either functional, which is no fresh test. Half a hole does as well on the oxides, but gives no separate first peak in the hydroxide. The heights weren't checked, and we found no measured spectrum of a film like these or of a defect.", "series": "O K edges: added H atoms in amorphous Ga–Zn oxide (Ga:Zn = 1:1)", "cell": {"name": "cell 8, site 98", "atoms_with_no_defect": "Ga36 Zn36 O90", "side_Å": 12.65, "film's_density_g/cm³": 5.17}, "charge": "+1", "hydrogen_is": "a hydroxyl", "atoms_within_4_Å_of_the_defect_or_described_below,_by_their_numbers_in_this_cell,_xyz_in_Å": "H 162: 0.00 0.00 0.00; O 98: -0.18 -0.57 0.82; O 111: 0.16 0.93 -1.21; Zn 51: -1.41 0.78 1.60; Ga 9: -1.20 -1.96 -0.16; Zn 41: 1.72 -0.93 1.34; O 129: -2.25 -0.31 -0.70; O 128: 2.31 -0.87 -0.53; Ga 31: 1.92 0.51 -1.67; Ga 1: -1.50 0.70 -2.04; Zn 38: 0.70 2.58 -0.25; O 147: 0.05 2.20 1.68; O 90: -0.43 -2.12 -1.85; O 119: 2.49 2.03 -0.78; O 131: -0.18 -3.27 0.74; O 137: 1.73 0.01 3.08; O 141: -1.97 2.55 -1.72; Ga 6: 1.46 1.83 2.81; O 79: -3.08 1.64 1.29; O 83: -1.49 0.03 3.45; O 109: -2.91 -2.55 0.41", "O": "atom 98", "is": "a hydroxyl's O", "neighbours_(and_how_many_O_each_metal_has)": "Ga at 1.98 Å (5 O), Zn at 1.98 Å (4 O), Zn at 2.00 Å (4 O); H at 1.019 Å", "from_the_defect_Å": 1.02, "in_the_perfect_film": "Ga at 1.91 Å (5 O), Zn at 1.98 Å (4 O), Zn at 2.00 Å (5 O), Zn at 2.02 Å (4 O)", "moved_from_there_Å": 0.63, "initial-state_shift_in_r²SCAN_eV": 0.51, "of_which_the_change_from_the_perfect_film_eV": 0.87, "absorption_in_the_perfect_film": {"cross-section_in_Mb_at_every_0.5_eV_from_528_eV": {"r²SCAN, whole hole": "0.00 0.00 0.00 0.00 0.00 0.00 0.02 0.06 0.15 0.30 0.50 0.72 0.80 0.81 0.87 0.96 0.97 0.89 0.87 0.92 0.90 0.83 0.72 0.62 0.57 0.56 0.60 0.61 0.58 0.52 0.44 0.40 0.42 0.43 0.43 0.40 0.34 0.31 0.30 0.31 0.31", "r²SCAN, half a hole": "0.00 0.00 0.00 0.00 0.00 0.02 0.05 0.11 0.19 0.31 0.49 0.60 0.63 0.70 0.83 0.95 0.96 0.96 1.00 1.06 1.09 1.03 0.94 0.81 0.71 0.74 0.77 0.79 0.76 0.65 0.56 0.55 0.54 0.55 0.55 0.47 0.40 0.38 0.38 0.37 0.36", "LAK, whole hole": "0.00 0.00 0.00 0.00 0.00 0.01 0.02 0.08 0.19 0.35 0.57 0.71 0.72 0.75 0.84 0.94 0.94 0.89 0.89 0.91 0.84 0.75 0.66 0.58 0.54 0.53 0.57 0.59 0.57 0.51 0.43 0.39 0.41 0.43 0.43 0.38 0.32 0.29 0.29 0.30 0.30"}, "peaks_in_eV_(and_Mb)": {"r²SCAN, whole hole": "535.8 (0.99), 537.6 (0.92), 541.3 (0.61)", "r²SCAN, half a hole": "537.9 (1.09), 541.6 (0.79)", "LAK, whole hole": "535.7 (0.95), 537.4 (0.91), 541.5 (0.59), 544.7 (0.43)"}, "edge_eV": {"r²SCAN, whole hole": 532.37, "r²SCAN, half a hole": 532.28, "LAK, whole hole": 532.21}, "mean_energy_eV": {"r²SCAN, whole hole": 538.89, "r²SCAN, half a hole": 539.29, "LAK, whole hole": 538.83}}, "absorption_with_the_defect": {"cross-section_in_Mb_at_every_0.5_eV_from_528_eV": {"r²SCAN, whole hole": "0.00 0.00 0.00 0.00 0.00 0.00 0.00 0.00 0.00 0.02 0.05 0.13 0.24 0.37 0.53 0.62 0.68 0.79 0.89 0.99 1.24 1.68 1.71 1.32 1.10 0.97 0.85 0.70 0.59 0.55 0.51 0.50 0.50 0.44 0.41 0.41 0.41 0.44 0.43 0.37 0.32", "r²SCAN, half a hole": "0.00 0.00 0.00 0.00 0.00 0.00 0.00 0.00 0.02 0.04 0.09 0.15 0.22 0.33 0.41 0.46 0.55 0.65 0.74 0.78 0.93 1.22 1.29 1.19 1.20 1.26 1.26 1.27 1.22 1.03 0.86 0.78 0.68 0.61 0.57 0.53 0.55 0.57 0.52 0.45 0.42", "LAK, whole hole": "0.00 0.00 0.00 0.00 0.00 0.00 0.00 0.00 0.00 0.02 0.05 0.13 0.24 0.36 0.50 0.58 0.65 0.77 0.87 0.99 1.25 1.67 1.70 1.30 1.07 0.93 0.81 0.66 0.55 0.53 0.52 0.50 0.49 0.44 0.41 0.42 0.43 0.44 0.41 0.35 0.31"}, "peaks_in_eV_(and_Mb)": {"r²SCAN, whole hole": "538.7 (1.78)", "r²SCAN, half a hole": "538.8 (1.30), 541.5 (1.27), 546.4 (0.57)", "LAK, whole hole": "538.7 (1.77)"}, "edge_eV": {"r²SCAN, whole hole": 534.03, "r²SCAN, half a hole": 534.14, "LAK, whole hole": 534.03}, "mean_energy_eV": {"r²SCAN, whole hole": 540.03, "r²SCAN, half a hole": 540.78, "LAK, whole hole": 540.05}}, "change_from_the_perfect_film_eV": {"edge": {"r²SCAN, whole hole": 1.66, "r²SCAN, half a hole": 1.86, "LAK, whole hole": 1.82}, "mean energy": {"r²SCAN, whole hole": 1.14, "r²SCAN, half a hole": 1.49, "LAK, whole hole": 1.22}}, "run_times": ["r²SCAN ground state, with core levels and field gradients, in VASP, 2 runs (162 to 163 atoms): 374 to 551 s each on 16 vCPUs (AMD EPYC).", "r²SCAN single point with a core hole, and its absorption at that density, in VASP, 2 runs (162 to 163 atoms): 1,471 to 1,697 s each on 16 vCPUs (AMD EPYC, Intel Xeon).", "r²SCAN single point with half a core hole, and its absorption at that density, in VASP, 2 runs (162 to 163 atoms): 1,507 to 1,576 s each on 16 vCPUs (Intel Xeon).", "LAK single point with a core hole, and its absorption at that density, in VASP, 2 runs (162 to 163 atoms): 1,594 to 2,164 s each on 16 vCPUs (AMD EPYC).", "LAK ground state, with core levels and field gradients, in VASP, 2 runs (162 to 163 atoms): 419 to 620 s each on 16 vCPUs (Intel Xeon)."]}